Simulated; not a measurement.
{"formula": "Bi3Te2S", "space_group": "P-3m1", "property": "lattice thermal conductivity", "of": {"temperature_K": 600}, "method": {"name": "the phonons' Boltzmann equation with three-phonon, four-phonon and isotope scattering but none by electrons, and wave-like tunnelling between branches, on forces from r²SCAN+rVV10", "program": "The DFT code, phono3py 4.13 and FourPhonon 1.3, with our own scripts for the force constants", "known_error": "In our tests near 300 K, some in PBEsol, crystals that were too anharmonic for this method or had imaginary modes came out at 0.3 to 4 times the measured value."}, "notes": ["Te and S are ordered here on sites with like surroundings, over which a real sample may mix them at random. The conductivity is the ordered model's. Scattering by disorder is left out, so the disordered alloy's may be several times lower, above all where it mixes unlike masses.", "The supercells' electrons are smeared by 0.2 eV, which weakens any anomaly that comes from the Fermi surface.", "Wavevectors q are in the reciprocal axes of the conventional cell.", "The vibrations are calculated without spin–orbit coupling, which can shift them with such heavy atoms.", "The remaining notes are on the crystal's structure and ground state.", "The ground state's two gaps alone don't show whether spin–orbit coupling has inverted the bands."], "caution": "Some of these results are doubtful; see the notes after them.", "values": {"conductivity_W_per_m_K": null}, "structure": {"cell": {"a": 4.317, "c": 24.045}, "sites": [["Bi", "2c", 0, 0, 0.1038], ["Bi", "2d", "1/3", "2/3", 0.2764], ["Bi", "2d", "1/3", "2/3", 0.5354], ["Te", "2c", 0, 0, 0.3502], ["Te", "2d", "1/3", "2/3", 0.8092], ["S", "2d", "1/3", "2/3", 0.0529]], "relaxed_in": "r²SCAN+rVV10", "starting_structure": "a calculated one from the Materials Project"}, "ground_state": {"method": "r²SCAN+rVV10", "program": "dft", "energy_above_hull_meV_per_atom": 53, "magnetic_order": "none"}, "notes_on_the_results": {"notes": ["The conductivity isn't settled, since in displacements as large as thermal motion's at 600 K the cubic forces are 30.1% of the harmonic ones, and we trust force constants of the lattice at rest only up to 30%. The fitted force constants give no imaginary phonon.", "Its phonons' widths are on average 8.4% of their frequencies, where we trust this perturbation theory only up to 8%. Much of the heat would pass by tunnelling between modes, which this method overestimates in a crystal of weakly bound layers, chains or molecules. The solution itself came to 0.55 W/(m K), as a mean over directions. That and the figures below may be far off, and count as no values. In our tests, crystals that were too anharmonic mostly came out at 0.4 to 0.9 times their measured conductivities, but CuI at 4 times. The force constants were fitted to the forces in 90 randomly displaced supercells, without the long-range forces of Born charges, which need a gap.", "By direction, the solution came to 0.72 W/(m K) in the plane of a and b, and 0.21 along c. The lowest isn't settled, since much of it is tunnelling between modes, which this method overestimates across weakly bound layers or chains.", "In r²SCAN+rVV10 the crystal has no gap, or one of under 0.1 eV. Heat that electrons carry, which is most of a good metal's, is left out, and so is their scattering of phonons. In our test, InAs, InSb and black phosphorus, whose calculated gaps are under 0.1 eV, came within 13% of their measured conductivities. Cu, TiC and θ-TaN came within 15% of the lattice's part in published calculations that have that scattering, but W was 4 times as high. Al was about 2 to 3.5 times as high as published even without it. TiN, HfN, TaC and NbC, which were checked for their high values, were 4 to 9 times as high as published lattice parts.", "The heat capacity is 1.27 MJ/(m³ K). In displacements as large as classical thermal motion's, the cubic forces are 30% of the harmonic ones. The strongest bonds set that figure, which says little of a loosely held atom. Over all the modes, most of which carry little heat, the phonons' widths are on average 8.4% of their frequencies. Four-phonon collisions make 23% of the scattering of those that carry the heat.", "Half of the heat is carried by phonons below 30 cm⁻¹, and nine tenths below 81, in a spectrum that reaches 212. Half is carried by free paths of over 5.0 nm, in modes that hold 2.9% of the heat capacity. Half is carried by phonons that are faster than 1.1 km/s, and half by those that live longer than 5.1 ps. These medians follow whichever modes still carry the heat, so more scattering can raise them.", "By frequency, in steps of 20 cm⁻¹ from zero, the shares of the heat are 31, 38, 16, 4, 4 and 3%, with 4% above 120. By branch, counted from the lowest at each wavevector, the first 6 carry 15, 12, 9, 7, 12 and 6%, and the other 30 together 39%.", "These are the 8 modes with the largest shares of the heat on this mesh of 675 wavevectors, each with its number of equivalent wavevectors, its frequency, speed and lifetime, and their joint share: branch 5 at q = (0, 1/15, 1/3), ×6, 18 cm⁻¹, 2.3 km/s, 14 ps, 3.0%; branch 5 at q = (1/15, 0, 0), ×6, 18 cm⁻¹, 2.2 km/s, 11 ps, 2.6%; branch 1 at q = (1/15, 0, 0), ×6, 9 cm⁻¹, 1.6 km/s, 20 ps, 2.5%; branch 2 at q = (1/15, 0, 0), ×6, 9 cm⁻¹, 1.6 km/s, 20 ps, 2.5%; branch 2 at q = (1/15, 0, 1/3), ×6, 9 cm⁻¹, 1.2 km/s, 41 ps, 2.1%; branch 3 at q = (0, 0, 1/3), ×2, 9 cm⁻¹, 1.9 km/s, 41 ps, 2.0%; branch 1 at q = (1/15, 0, 1/3), ×6, 9 cm⁻¹, 1.0 km/s, 40 ps, 1.6%; branch 1 at q = (0, 1/15, 1/3), ×6, 11 cm⁻¹, 1.5 km/s, 17 ps, 1.4%. The modes nearest Γ also stand for the longer waves that the mesh misses, so their shares, and those of the lowest frequencies, depend on the mesh. The four-phonon rates are sampled at random, so the lifetime and share of a mode that is scattered mostly that way can be far off.", "It would be 26% higher without four-phonon scattering, the same with one isotope of each element, and 2% lower by relaxation times, which treat every collision as resisting the flow. Tunnelling between modes gives 27% of it, or 0.15 W/(m K), which is left out of the shares of the heat above. Tunnelling isn't calculated again for any figure in grains, with one isotope or without four-phonon scattering. Our own correction for the longest sound waves, which phono3py's mesh samples poorly, gives 6% of the conductivity. In grains of 100 nm, whose walls scatter every phonon, it is 0.51 W/(m K), or 93% as much.", "At 600 K its phonons are strongly damped. Heat then also shifts their frequencies, which is left out, and can change the value by a third or more.", "A separate calculation of its harmonic spectrum, by frozen waves, found no imaginary mode at its own wavevectors.", "The remaining notes are on the crystal's structure and ground state.", "Another structure of this formula, one built by analogy with a form of Bi₃Te₂Se, in space group P-3m1 too but with its atoms arranged differently, lies 48 meV per atom below the crystal.", "The ground state's bands, in r²SCAN+rVV10, touch or overlap only slightly, and that functional can close a real gap."]}, "run_times": {"this_property": ["Drawing of randomly displaced supercells: 1 s on 4 vCPUs (AMD EPYC).", "r²SCAN+rVV10 single point, 94 runs: from 18 s (36 atoms, 18 k-points) to 95 s (60 atoms, 32 k-points) on 16 vCPUs, summing to 58 min.", "phono3py and FourPhonon, phonon Boltzmann transport with three-phonon scattering and randomly sampled four-phonon processes, after a fit of force constants to given forces (12 atoms, 675 three-phonon q-points): 4.5 min on 16 vCPUs (AMD EPYC).", "Together these used 17 vCPU-hours."]}}